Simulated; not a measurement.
{"formula": "LaBiSe3", "space_group": "P2_1/m", "property": "relaxed structure and formation energy", "method": {"name": "r²SCAN+rVV10", "program": "dft"}, "notes": ["A learned potential took the relaxation's first steps, and DFT finished it. No distortion of lower symmetry was looked for, except any that an order of spins or orbitals brings, so the crystal may be unstable against one.", "The values with spin–orbit coupling rest on a further run, with no atom moved. All the others leave it out. In our tests on four compounds of Pb, formation energies lay 0.12 eV per atom below measured enthalpies on average without the coupling, and 0.03 below with it.", "The hull is built from a list of measured and predicted phases of these elements, in the same method. Most of those were relaxed by a learned potential and then loosely by DFT, which in a few left the potential's cell as it was.", "Without spin–orbit coupling, which lowers free atoms of Tl, Pb, Bi and Po, the cohesive energy is too high.", "A label such as Se1 counts that element's sites, in the structure's order.", "The formation energy is relative to double hcp La, rhombohedral Bi and trigonal Se.", "Without spin–orbit coupling, the gap in r²SCAN+rVV10 of a compound of Pb, Bi or Po can be far wider than the real one, as it is in PbTe and Bi₂Te₃.", "With spin–orbit coupling a gap in r²SCAN+rVV10 is usually too narrow, so it needn't be nearer the real one than the gap without."], "values": {"formation_energy_eV_per_atom": -1.354, "energy_above_hull_meV_per_atom": 43, "cohesive_energy_eV_per_atom": 4.33, "band_gap_eV": 1.23, "gap_is_direct": true, "least_direct_gap_eV": 1.23, "density_g_per_cm3": 6.64, "volume_Å3_per_atom": 29.24, "magnetic_order": "none", "formation_energy_with_spin_orbit_eV_per_atom": -1.297, "band_gap_with_spin_orbit_eV": 0.6, "least_direct_gap_with_spin_orbit_eV": 0.6, "dimensions_of_bonding": 3, "is_polar": false, "nearest_neighbours_Å": {"Bi–Se": 2.86, "La–Se": 2.98}, "neighbours": {"La": "8 Se at 2.98 to 3.25 Å", "Bi": "6 Se at 2.86 to 3.03 Å [BiSe₆ octahedron, angles 82 to 105°]", "Se1": "2 Bi at 2.90 Å (93° apart) and 3 La (2 at 3.22 and 1 at 3.25 Å)", "Se2": "3 Bi (1 at 2.91 and 2 at 3.03 Å) and 2 La at 3.19 Å", "Se3": "1 Bi at 2.86 Å and 3 La (2 at 2.98 and 1 at 3.08 Å)"}, "shortest_distances_of_other_pairs_Å": {"La–Bi": 3.95}, "lowest_mixture_of_other_formulas": [{"formula": "Bi2Se3", "space_group": "R-3m", "share_of_atoms": 0.5, "formation_energy_eV_per_atom": -0.439, "structure_is_from": "the Materials Project"}, {"formula": "La2Se3", "space_group": "Pnma", "share_of_atoms": 0.5, "formation_energy_eV_per_atom": -2.356, "structure_is_by_analogy": true}], "energy_above_that_mixture_meV_per_atom": 43}, "structure": {"cell": {"a": 8.231, "b": 4.204, "c": 8.463, "beta": 93.28}, "sites": [["La", "2e", 0.1234, 0.25, 0.2831], ["Bi", "2e", 0.6529, 0.25, 0.1642], ["Se", "2e", 0.1173, 0.25, 0.899], ["Se", "2e", 0.611, 0.25, 0.821], ["Se", "2e", 0.8148, 0.25, 0.4718]], "relaxed_in": "r²SCAN+rVV10", "before_relaxation": {"source": "a calculated one from the Alexandria database", "space_group": "P2_1/m", "cell": {"a": 8.324, "b": 4.237, "c": 8.519, "beta": 92.32}, "sites": [["La", "2e", 0.1203, 0.25, 0.2851], ["Bi", "2e", 0.6534, 0.25, 0.1624], ["Se", "2e", 0.1161, 0.25, 0.9009], ["Se", "2e", 0.614, 0.25, 0.8234], ["Se", "2e", 0.8154, 0.25, 0.4739]]}}, "notes_on_the_results": {"notes": ["Through its 8 Se, La shares faces with 2 La and 1 Bi, edges with 4 La and 3 Bi, and corners with 6 Bi. Through its 6 Se, Bi shares a face with 1 La, edges with 3 La and 4 Bi, and corners with 6 La.", "Another structure of this formula, one from Alexandria in space group Pnma, lies 22 meV per atom below the crystal. That structure has a formation energy of −1.376 eV per atom and 27.3 Å³ per atom, and is listed with 20 atoms in its primitive cell. On its own mesh of k-points, that structure's gap is 1.5 eV in r²SCAN+rVV10.", "No moments survive from a start with parallel spins.", "The band gap is direct, at the zone-boundary point k = (0.5, 0, 0). The valence bands are as high at Γ, to within 0.01 eV. Here k is in the reciprocal axes of the conventional cell."], "on_the_method": {"known_error": "On compounds with a large volume per atom in our tests, it missed measured formation enthalpies by 0.06 eV per atom and volumes by 1.7% on average. Its competing phases and elements may have used any of our builds. Put on one zero, their energies agreed within 0.13 meV per atom in nine of ten, but about one magnetic run in fifty ended in another state."}}, "run_times": {"relaxation_and_ground_state": ["The learned potential PET-MAD, first guess at the structure, which DFT may not use (10 atoms): 12 s on 4 vCPUs (AMD EPYC).", "r²SCAN+rVV10 single point, 2 runs (10 atoms): 8 s (24 k-points) and 22 s (36 k-points, spin-polarised) on 4 vCPUs (AMD EPYC).", "r²SCAN+rVV10 single point (10 atoms, 144 k-points): 8 s on 16 vCPUs (AMD EPYC).", "r²SCAN+rVV10 relaxation (10 atoms, 36 k-points, 8 steps): 12 s on 16 vCPUs (AMD EPYC).", "r²SCAN+rVV10 single point with band energies (10 atoms, 36 k-points, bands at 82 k-points): 11 s on 16 vCPUs (AMD EPYC).", "r²SCAN+rVV10 single point with band energies, 2 runs (10 atoms, 36 k-points): 14 s (bands at 18 k-points) and 14 s (bands at 20 k-points) on 4 vCPUs (AMD EPYC).", "r²SCAN+rVV10+SOC single point with band energies, 2 runs (10 atoms, 24 k-points): 12 s (with a search for the band edges over many further k-points) and 15 s (bands at 14 k-points) on 16 vCPUs (AMD EPYC).", "Together these used 20 vCPU-minutes."]}}